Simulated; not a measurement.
{"formula": "BaCaTe2", "space_group": "R-3m", "property": "band gap", "method": {"name": "HSE06, without phonons or spin–orbit coupling, but for the values that name the coupling", "program": "dft", "known_error": "In our tests on 150 semiconductors to which it gave 1 to 4 eV, HSE06 missed the measured gap by 0.3 eV on average, and was up to about 1 eV too narrow in ionic ones."}, "notes": ["The change that spin–orbit coupling makes to the gap is from HSE06 made self-consistent with it.", "In our tests on 16 gaps under 4 eV, HSE06 with the coupling was 0.2 eV narrower than measured on average, and it can be 1 eV narrower in an ionic crystal.", "Coordinates of k are in the reciprocal axes of the conventional cell."], "structure": {"cell": {"a": 4.718, "c": 23.214}, "sites": [["Ba", "3a", 0, 0, 0], ["Ca", "3b", 0, 0, 0.5], ["Te", "6c", 0, 0, 0.2415]], "relaxed_in": "r²SCAN+rVV10", "starting_structure": "a calculated one from the Alexandria database"}, "values": {"band_gap_eV": 2.15, "gap_type": "indirect", "valence_top_at": "Γ", "conduction_bottom_at": "zone-boundary point k = (0, 0.5, 1)", "least_direct_gap_eV": 2.94, "least_direct_gap_at": "zone-boundary point k = (0, 0.5, 1)", "band_gap_with_spin_orbit_eV": 1.88, "least_direct_gap_with_spin_orbit_eV": 2.73}, "ground_state": {"method": "r²SCAN+rVV10", "program": "dft", "energy_above_hull_meV_per_atom": 25, "band_gap_eV": 1.77, "band_gap_with_spin_orbit_eV": 1.52, "magnetic_order": "none"}, "run_times": {"this_property": ["HSE06 single point, 2 runs (4 atoms): 6 s (64 k-points) and 8 s (36 k-points) on 16 vCPUs (AMD EPYC).", "HSE06+SOC single point (4 atoms, 36 k-points): 23 s on 16 vCPUs (AMD EPYC).", "Together these used 9.9 vCPU-minutes."]}}